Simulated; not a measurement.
{"formula": "Ta6S", "space_group": "P-1", "property": "surface energy and work function", "of": {"face": "(0 0 1)", "termination": "TaS, with Ta at 0.67 Å beneath it as cut"}, "method": {"name": "r²SCAN on a slab", "program": "dft", "known_error": "In our r²SCAN tests, work functions were 0.2 eV too low on average and up to 0.7 (37 faces of 16 crystals), and five elements' mean surface energies within 21% of measurement; compounds' are untested."}, "notes": ["The surface stress is rough: in our test on one face of a metal, it went from 0.8 to 1.9 N/m with the mesh and the thickness.", "The cut breaks 29.4 Ta–Ta (2.92 to 3.58 Å) and 21.4 Ta–S (2.44 to 3.16 Å) bonds per nm², for the two new faces together.", "The slab is bare and stoichiometric. A learned potential (PET-OMat) chose its cut and starting positions, from which r²SCAN relaxed it. A reconstruction may have been missed, and no other thickness was tried.", "The values leave out spin–orbit coupling."], "values": {"surface_energy_J_per_m2": 1.9, "work_function_eV": 4.1, "tensile_surface_stress_averaged_over_directions_N_per_m": 3.3, "outer_atoms_move_out_from_slab_middle_A": {"Ta": -0.26, "S": 0.13}}, "structure": {"cell": {"a": 5.246, "b": 7.547, "c": 7.548, "alpha": 113.9, "beta": 98.35, "gamma": 109.03}, "sites": [["Ta", "1a", 0, 0, 0], ["Ta", "1d", 0.5, 0, 0], ["Ta", "2i", 0.0022, 0.3707, 0.2949], ["Ta", "2i", 0.1498, 0.721, 0.1501], ["Ta", "2i", 0.2284, 0.0641, 0.6911], ["Ta", "2i", 0.441, 0.2262, 0.4092], ["Ta", "2i", 0.4719, 0.4248, 0.1362], ["S", "2i", 0.0734, 0.3001, 0.585]], "relaxed_in": "r²SCAN", "starting_structure": "a measured one from the Crystallography Open Database", "slab": {"atoms": 28, "thickness_A": 13.1, "surface_cell": {"a": 5.25, "b": 7.55, "gamma": 109.0}}}, "ground_state": {"method": "r²SCAN", "program": "dft", "energy_above_hull_meV_per_atom": 0, "magnetic_order": "none"}, "run_times": {"this_property": ["The learned potential PET-OMat, first guess at the structure, which DFT may not use (14 atoms): 12 s on 4 vCPUs (AMD EPYC).", "The learned potential PET-OMat, screening and relaxations of candidate slabs, 3 runs (at most 112 atoms): from 47 s (1 face) to 3.6 min (13 faces) on 16 vCPUs (Intel Xeon), summing to 5.2 min.", "r²SCAN relaxation in a fixed cell, 3 runs (28 atoms, 35 k-points, cell with vacuum): from 2.4 min (7 steps) to 3.0 min (5 steps) on 16 vCPUs, summing to 7.8 min.", "r²SCAN single point, 6 runs: from 30 s (14 atoms, 968 k-points) to 94 s (28 atoms, 88 k-points, cell with vacuum) on 16 vCPUs, summing to 5.4 min.", "Together these used 4.9 vCPU-hours.", "These runs were for 3 cuts of its faces together."]}}